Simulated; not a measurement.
{"formula": "AsSe2", "space_group": "C2/m", "property": "surface energy and band edges", "of": {"face": "(0 0 1)", "terminations": ["Se, with AsSe at 0.86 Å beneath it as cut", "Se, with AsSe at 0.86 Å beneath it as cut"]}, "method": {"name": "r²SCAN+rVV10 on a slab, with HSE06 for the band edges that are marked so", "program": "dft", "known_error": "In our tests on ten faces, ionisation energies were on average 0.4 eV off in HSE06 and 0.8 in r²SCAN, and up to 1.1 and 1.7 too low (MgO), and seven faces' affinities 0.3 and 0.4 eV off on average, and up to 0.9 and 1.2; the surface energy is untested."}, "notes": ["Layers, chains or molecules can stay where the learned potential left them, with forces under the limit, so the outer atoms' moves are unsure.", "The cut breaks no bond between nearest neighbours.", "The slab's two sides end in the same planes, but their atoms may lie differently, so its energy and stress are their means, and any pair of numbers has one for each.", "The slab is bare and stoichiometric. A learned potential (PET-OMat) chose its cut and starting positions, from which r²SCAN+rVV10 relaxed it, with its middle held. A reconstruction may have been missed."], "caution": "Some of these results are doubtful; see the notes after them.", "values": {"mean_surface_energy_J_per_m2": null, "ionisation_energy_eV": [4.92, 4.88], "electron_affinity_eV": [4.19, 4.15], "ionisation_energy_hse06_eV": [5.05, 5.03], "electron_affinity_hse06_eV": [3.97, 3.95], "mean_tensile_surface_stress_averaged_over_directions_N_per_m": 0.3, "outer_atoms_move_out_from_slab_middle_A": [{"Se": 0.08}, {"Se": 0.04}]}, "structure": {"cell": {"a": 15.691, "b": 3.849, "c": 12.05, "beta": 124.97}, "sites": [["As", "4i", 0.1293, 0, 0.4377], ["As", "4i", 0.1836, 0, 0.0597], ["Se", "4i", 0.1675, 0, 0.8498], ["Se", "4i", 0.2973, 0, 0.6496], ["Se", "4i", 0.4084, 0, 0.4375], ["Se", "4i", 0.467, 0, 0.0671]], "relaxed_in": "r²SCAN+rVV10", "starting_structure": "a guess, made by putting other elements into another crystal's structure, and relaxing or resizing it with learned potentials", "slab": {"atoms": 36, "thickness_A": 29.6, "surface_cell": {"a": 3.85, "b": 8.08, "gamma": 103.8}}}, "ground_state": {"method": "r²SCAN+rVV10", "program": "dft", "energy_above_hull_meV_per_atom": 37, "magnetic_order": "none"}, "notes_on_the_results": {"notes": ["Relaxed in a learned potential, the crystal would itself distort in this face's cell. That may have lowered the surface energy by up to 0.02 J/m², so it isn't given as a value. The slab's free planes may have distorted too, so its other values are less sure.", "The remaining notes are on the crystal's structure and ground state.", "Another structure of this formula, one from Alexandria in space group C2, lies 22 meV per atom below the crystal.", "At its size, the gap in r²SCAN+rVV10 is typically 20 to 40% too narrow, by our tests, and can be under half the real one."]}, "run_times": {"this_property": ["The learned potential PET-OMat, first guess at the structure, which DFT may not use (12 atoms): 8 s on 4 vCPUs (AMD EPYC).", "The learned potential PET-OMat, screening and relaxations of candidate slabs, 3 runs (at most 128 atoms): from 64 s (1 face) to 5.0 min (15 faces) on 16 vCPUs (Intel Xeon), summing to 7.2 min.", "r²SCAN+rVV10 single point, 13 runs: from 14 s (12 atoms, 128 k-points) to 2.4 min (72 atoms, 12 k-points, cell with vacuum) on 16 vCPUs (Intel Xeon), summing to 12 min.", "r²SCAN+rVV10 relaxation in a fixed cell, 6 runs (cell with vacuum): from 89 s (24 atoms, 18 k-points, 7 steps) to 3.9 min (72 atoms, 9 k-points, 7 steps) on 16 vCPUs (Intel Xeon), summing to 14 min.", "r²SCAN+rVV10 single point with band energies, 3 runs (cell with vacuum): from 2.8 min (72 atoms, 9 k-points, bands at 14 k-points) to 4.2 min (36 atoms, 32 k-points, bands at 35 k-points) on 16 vCPUs (Intel Xeon), summing to 10 min.", "r²SCAN+rVV10 single point with band energies, 2 runs (12 atoms, bands at 1 k-point): 21 s (54 k-points) and 24 s (81 k-points) on 4 vCPUs (Intel Xeon).", "HSE06 single point with band energies (12 atoms, 54 k-points, bands at 8 k-points): 38 s on 16 vCPUs (AMD EPYC).", "HSE06 single point, 3 runs (cell with vacuum): from 83 s to 5.0 min (both of those: 48 atoms, 4 k-points) on 16 vCPUs, summing to 8.8 min.", "Together these used 14 vCPU-hours.", "These runs were for 3 cuts of its faces together."]}}